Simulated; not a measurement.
{"series": "Guests put into the same voids of amorphous Ru₃₇Ta₃₇N₂₆, in which only the guest changes", "guest": "W", "host": "amorphous Ru₃₇Ta₃₇N₂₆", "what": "One extra W atom, put in turn into each cell's roomiest void and the roomiest that lies 4.5 Å or more from that, and the lowest way that was found out of the place in which it comes to rest. That can be the site of a host atom, which it has pushed away. These are single hops, often uphill or with neighbours moving too, and not a path across the film.", "method": "Plane-wave PAW DFT in our DFT code, in neutral cells at the host's own lattice, with a Gaussian smearing of 0.1 eV and no vibrational terms. r²SCAN relaxed the atoms to about 0.025 eV/Å, and ran climbing-image elastic bands to 0.06, at the one k-point (¼, ¼, ¼) and without the program's default test that a top has only one unstable direction. Its energies are single points with a search for lower electronic states, on a shifted 2×2×2 mesh, with a smooth cutoff centred on 510 eV, and are extrapolated to no smearing. PBEsol and RPBE have the same structures, scaled to the host's volume in that functional, with no relaxation or search of their own, so a very low barrier can come out negative. They start from r²SCAN's state, or for a foreign guest from V to Ni afresh, with a moment on it.", "search": "The learned potential PET-MAD-S 1.6 let the guest fall, up to six times, to any lower state that it found within 2 Å or behind a barrier under 0.3 eV. It then pulled it in up to 16 directions until it rested in a well 2 Å or more away, and relaxed up to six of those paths. r²SCAN ran up to four of the lowest. From r²SCAN's start, another learned potential then made bands to up to 32 points around the guest, and r²SCAN ran up to three of the lowest. Where r²SCAN met a lower start, both searches proposed again from there, for up to six rounds in all. r²SCAN's lowest band from the last start that moves the guest 1.8 Å or more is given, with any that ends in a well preferred. In 1 of the voids a like guest's result pointed to a much lower path or site, so its path, or its whole structure with this guest in its place, was tried too, with more rounds from any lower start. ", "definitions": "The solution energy is the cell's with the guest, less the host's and that of an atom of the guest's element. Where the host relaxed to a lower state once the guest was taken out, that state is the reference (host_settled_by_eV). The barrier is the path's top over its start, and the top over the element is the sum of those two. Any settling of the glass along the path counts in its top and end. Where the guest's resting place includes the chief moves of a still lower state, which the same cell reached once a guest was taken out in another run, that one is the reference (host_settled_in_another_run_by_eV). An element's reference is its crystal, relaxed in each functional: body-centred cubic W. A rate is (kT/h) exp(−barrier/kT), with that prefactor assumed, for a guest that is already at the start. It ignores the hop back, and so is no rate of diffusion. Neighbours lie within 0.45 Å of the sum of the two covalent radii. Charges and volumes are Bader's, and are null where the program warned of unstable basins at or beside the guest, and for Be, whose charges proved erratic. Moments are Hirshfeld's, and in a host that is otherwise no magnet a small one on the cell alone may be an artefact. atoms_near lists those within 3.6 Å of the guest, by their x, y and z from it in Å. band is at the one k-point, and gives each image's distance of the guest from its start in Å, and its energy in eV. Of the other bands, an unfinished one was usually stopped as too high, so its top is no saddle, and one to no well ends under 0.05 eV below its top. band's_warnings are the program's own codes. estimated_change_at_a_relaxed_volume_eV comes from the pressures and the bulk modulus, and isn't included in any value.", "lab_check": "This missed its check. It rests on three loose measurements of Cu's activation energy, with a mark of 25% on average. The last probably includes the energy of solution, and our mean top over the element is 58% under it. We found no value that we could use for amorphous Ta–N, Ta–Si–N, Ti–Si–N, W–N or a carbide. In 32 scored cases in metallic glasses the same barrier was on average 53% off, and too low in all. So these single hops' barriers and rates shouldn't be taken for those of long-range diffusion. No solution energy was checked.", "known_errors": "Sites differ, so in nitrides and carbides a case's mean solution energy has a standard error of about 0.24 eV (34% of its typical size), and its mean barrier one of 0.23 eV (18%). In other hosts those are 0.16 eV (26%) and 0.18 eV (16%). A missed path leaves a barrier too high, and a missed site leaves a solution energy too high and usually its barrier too low. A settling of the glass that no run exposed counts as binding, and leaves a solution energy too low. The later rounds of the search lowered the first round's top by over 0.1 eV in 161 of 791 voids. In 5% of hops the motion across the top is chiefly the host's, so the barrier of the guest's own step may differ. In 15 cases, a search twice as hard from another seed moved 90 solution energies by a mean of 0.24 eV (31% of their mean size): 22 down and 14 up by over 0.1 eV, and at worst by 2.0. It moved 88 barriers by a mean of 0.29 eV (22% of their mean size): 22 down and 24 up by over 0.1 eV, and at worst by 2.5. It moved those 15 cases' mean barriers by a mean of 0.16 eV (12% of their mean size). Going from the one k-point to the mesh moved 1309 barriers of voids and vacancies by a mean of 0.05 eV (5% of their mean size), and a 3×3×3 mesh then moved 16 voids' barriers by a mean of 0.02 eV (1% of their mean size). VASP's r²SCAN, on the same structures, differed from 23 barriers by a mean of 0.005 eV (0.5% of their mean size). The test of a top's order left 13 voids' barriers unchanged, 12 of them in metallic glasses. Three more, in trial cells of nitrides, gave no comparison, as the repeat found a lower start. No larger cell was tried.", "the_host": {"cells": "3 periodic cells with no surface, chosen from four or five for a low energy and no strong Bragg peak, though so small a cell can be partly ordered or demixed. Learned potentials quenched them from the melt (NEP89, under 1 GPa, at about 40 and 100 K/ps), with springs to keep hot anions from pairing. The learned PET-MAD-S 1.6 annealed each briefly and kept whichever of 540 or more local disturbances, swaps of unlike atoms among them, lowered it, and r²SCAN relaxed it to about zero stress. Such a glass can still settle further, and a deposited film can be more porous, less pure or crystalline.", "atoms_in_a_cell": {"N": 28, "Ru": 40, "Ta": 40}, "in_r²SCAN_without_spin": {"density_g_cm3": 13.24, "one_cell's_rough_bulk_modulus_GPa": 230, "states_at_the_Fermi_level_per_eV_and_atom": 0.48, "mean_Bader_charges_e": {"N": -1.59, "Ru": -0.57, "Ta": 1.68}}}, "over_the_voids": {"solution_energy_eV": {"count": 6, "mean": {"r²SCAN": 1.36, "PBEsol": 0.97, "RPBE": 1.22}, "r²SCAN's_range": [0.23, 1.8], "r²SCAN's_standard_error": 0.25, "methods'_agreement_beyond_0.05_eV": {"on_each_member's_sign": {"agree": 5, "disagree": 0, "too_close_to_tell": 1}, "on_each_pair's_order": {"agree": 9, "disagree": 5, "too_close_to_tell": 1}}}, "barrier_eV": {"count": 6, "mean": {"r²SCAN": 1.62, "PBEsol": 1.66, "RPBE": 1.52}, "r²SCAN's_range": [0.8, 3.04], "r²SCAN's_standard_error": 0.4, "methods'_agreement_beyond_0.05_eV": {"on_each_member's_sign": {"agree": 6, "disagree": 0}, "on_each_pair's_order": {"agree": 14, "disagree": 0, "too_close_to_tell": 1}}}, "top_over_the_element_eV": {"count": 6, "mean": {"r²SCAN": 2.98, "PBEsol": 2.63, "RPBE": 2.74}, "r²SCAN's_range": [2.12, 4.3], "r²SCAN's_standard_error": 0.32, "methods'_agreement_beyond_0.05_eV": {"on_each_member's_sign": {"agree": 6, "disagree": 0}, "on_each_pair's_order": {"agree": 13, "disagree": 1, "too_close_to_tell": 1}}}}, "voids": [{"cell": 1, "solution_energy_eV": {"r²SCAN": 0.23, "PBEsol": 0.11, "RPBE": -0.03}, "barrier_eV": {"r²SCAN": 3.04, "PBEsol": 2.94, "RPBE": 2.68}, "top_over_the_element_eV": {"r²SCAN": 3.27, "PBEsol": 3.05, "RPBE": 2.65}, "end_over_start_eV": {"r²SCAN": 2.78, "PBEsol": 2.51, "RPBE": 2.66}, "log10_of_the_hop's_rate_per_s": {"100 °C": {"r²SCAN": -28.2, "PBEsol": -26.8, "RPBE": -23.4, "spread": 4.8}, "400 °C": {"r²SCAN": -9.6, "PBEsol": -8.9, "RPBE": -7.0, "spread": 2.6}}, "host_settled_in_another_run_by_eV": {"r²SCAN": 0.14}, "in_r²SCAN": {"start's_distance_from_the_void_Å": 0.8, "at_the_start": {"neighbours": {"N": {"count": 2, "shortest_Å": 2.0, "mean_Å": 2.02}, "Ru": {"count": 5, "shortest_Å": 2.59, "mean_Å": 2.85}, "Ta": {"count": 6, "shortest_Å": 2.59, "mean_Å": 3.11}}, "charge_e": 0.84, "volume_Å³": 15.6, "moment_μB": 0.0, "atoms_near": "N 1.65 -1.11 0.21; N -0.27 1.60 -1.24; Ru -2.37 -1.00 -0.29; Ta -0.46 0.83 2.41; Ru 1.76 1.53 -1.55; Ru -0.99 -2.19 1.61; Ru -0.35 -2.09 -1.98; N 0.47 -0.43 -2.90; Ru 1.50 -1.20 2.39; Ta -0.28 3.04 0.25; Ta -1.46 0.31 -2.70; Ta 2.21 -1.04 -1.89; Ta 1.04 -3.08 0.09; N 1.56 0.84 2.75; Ta -3.34 1.27 -0.25"}, "host_atoms_displaced_over_1_Å_at_the_start": {"N": 2}, "rise_in_the_cell's_pressure_on_insertion_GPa": 4.18, "estimated_change_at_a_relaxed_volume_eV": {"solution_energy": -0.29, "barrier": -0.16}, "at_the_top": {"neighbours": {"N": {"count": 4, "shortest_Å": 1.95, "mean_Å": 2.14}, "Ru": {"count": 3, "shortest_Å": 2.57, "mean_Å": 2.94}, "Ta": {"count": 6, "shortest_Å": 2.71, "mean_Å": 3.08}}, "charge_e": 1.33, "volume_Å³": 14.0, "moment_μB": 0.0, "atoms_near": "N -1.17 0.95 -1.23; N 0.58 -1.83 -0.29; N 0.32 0.45 2.07; N 2.53 0.21 0.19; Ru 0.74 1.19 -2.15; Ta -1.80 0.52 1.96; Ru 0.39 -1.96 1.90; Ta 2.05 2.22 -0.29; Ta -1.31 2.75 -0.36; Ta 1.13 -1.58 -2.46; N -1.14 2.47 1.67; Ta 2.56 -1.87 0.45; Ta 2.34 0.54 2.29; Ru -2.03 -2.63 1.02; N -0.66 -0.92 -3.32"}, "moving_most_across_the_top": "the guest", "at_the_end": {"neighbours": {"N": {"count": 4, "shortest_Å": 2.03, "mean_Å": 2.16}, "Ru": {"count": 4, "shortest_Å": 2.56, "mean_Å": 3.07}, "Ta": {"count": 6, "shortest_Å": 2.6, "mean_Å": 2.89}}, "charge_e": 1.1, "volume_Å³": 13.7, "moment_μB": 0.0, "cell's_moment_μB": 0.6}, "jump_Å": 2.51, "neighbours_left_behind": 8, "other_atoms_that_moved_over_1_Å": ["Ru 1.9", "Ta 1.8", "N 1.4", "N 1.3", "Ru 1.1", "Ru 1.0"], "band": [[0.0, 0.0], [1.3, 2.98], [1.9, 2.42], [2.0, 2.57], [2.0, 2.45], [2.0, 2.45], [2.2, 2.45], [2.6, 2.24], [2.6, 1.39], [2.6, 1.72], [2.5, 2.61]], "band's_warnings": ["neb_end_point"], "other_bands'_tops_eV": ["3.49 (unfinished)", "4.07 (unfinished)"], "proposed_paths_that_gave_no_band": 1, "moved_with_spin": false, "rise_in_the_cell's_pressure_from_start_to_top_GPa": 0.95}}, {"cell": 1, "took_the_site_of_a_host_atom": "Ta", "solution_energy_eV": {"r²SCAN": 1.69, "PBEsol": 1.36, "RPBE": 1.28}, "barrier_eV": {"r²SCAN": 2.62, "PBEsol": 2.8, "RPBE": 2.53}, "top_over_the_element_eV": {"r²SCAN": 4.3, "PBEsol": 4.16, "RPBE": 3.81}, "end_over_start_eV": {"r²SCAN": 2.09, "PBEsol": 2.24, "RPBE": 1.96}, "log10_of_the_hop's_rate_per_s": {"100 °C": {"r²SCAN": -22.4, "PBEsol": -25.0, "RPBE": -21.3, "spread": 3.7}, "400 °C": {"r²SCAN": -6.4, "PBEsol": -7.8, "RPBE": -5.8, "spread": 2.0}}, "host_settled_in_another_run_by_eV": {"r²SCAN": 0.14}, "in_r²SCAN": {"start's_distance_from_the_void_Å": 2.8, "at_the_start": {"neighbours": {"N": {"count": 2, "shortest_Å": 2.15, "mean_Å": 2.16}, "Ru": {"count": 5, "shortest_Å": 2.52, "mean_Å": 2.72}, "Ta": {"count": 7, "shortest_Å": 2.62, "mean_Å": 3.1}}, "charge_e": 0.77, "volume_Å³": 14.1, "moment_μB": 0.0, "atoms_near": "N -0.85 -0.53 -1.91; N 0.22 -2.12 0.45; Ru 1.33 1.83 1.12; Ta -2.18 0.98 -1.10; Ru -0.28 0.25 2.60; Ta 1.93 -1.27 1.36; Ru 0.38 2.42 -1.18; Ta -1.51 -2.23 -0.79; Ru 2.44 0.69 -1.22; Ru -2.62 -0.67 1.09; Ta -1.34 2.75 0.80; N 1.61 -0.33 -2.86; Ta -1.06 -2.21 2.22; N -2.84 1.37 1.02; Ta 0.07 0.80 -3.31"}, "host_atoms_displaced_over_1_Å_at_the_start": {"N": 1, "Ru": 1, "Ta": 1}, "rise_in_the_cell's_pressure_on_insertion_GPa": 4.51, "estimated_change_at_a_relaxed_volume_eV": {"solution_energy": -0.35, "barrier": -0.2}, "at_the_top": {"neighbours": {"N": {"count": 3, "shortest_Å": 2.09, "mean_Å": 2.29}, "Ru": {"count": 4, "shortest_Å": 2.51, "mean_Å": 2.63}, "Ta": {"count": 6, "shortest_Å": 2.69, "mean_Å": 3.2}}, "charge_e": 0.76, "volume_Å³": 15.4, "moment_μB": 0.0, "atoms_near": "N 1.21 -1.30 -1.09; N -1.29 -1.56 -0.84; Ru 0.97 2.25 0.57; Ru 0.87 0.22 2.38; Ru 2.51 -0.37 0.12; N 0.85 1.01 -2.24; Ta -0.29 -0.63 -2.60; Ta -2.69 -0.43 0.12; Ta -1.65 1.33 1.92; Ru -0.93 2.05 -1.86; Ta 2.56 1.88 -1.48"}, "moving_most_across_the_top": "the guest", "at_the_end": {"neighbours": {"N": {"count": 2, "shortest_Å": 2.07, "mean_Å": 2.22}, "Ru": {"count": 4, "shortest_Å": 2.42, "mean_Å": 2.58}, "Ta": {"count": 5, "shortest_Å": 2.75, "mean_Å": 2.89}}, "charge_e": 0.55, "volume_Å³": 15.5, "moment_μB": 0.0}, "jump_Å": 2.54, "neighbours_left_behind": 8, "other_atoms_that_moved_over_1_Å": ["Ru 2.2", "Ru 1.0"], "band": [[0.0, 0.0], [0.2, 0.5], [0.7, 0.63], [0.8, 0.73], [0.7, 0.72], [0.8, 1.26], [0.9, 1.62], [1.3, 2.19], [1.8, 2.61], [2.3, 2.36], [2.5, 2.02]], "other_bands'_tops_eV": ["3.06", "3.06", "3.29 (unfinished)", "3.71 (unfinished)", "4.17 (unfinished)"], "moved_with_spin": false, "rise_in_the_cell's_pressure_from_start_to_top_GPa": 1.07}}, {"cell": 2, "solution_energy_eV": {"r²SCAN": 1.11, "PBEsol": 0.32, "RPBE": 1.0}, "barrier_eV": {"r²SCAN": 1.01, "PBEsol": 1.12, "RPBE": 1.08}, "top_over_the_element_eV": {"r²SCAN": 2.12, "PBEsol": 1.45, "RPBE": 2.08}, "end_over_start_eV": {"r²SCAN": 0.43, "PBEsol": 0.56, "RPBE": 0.57}, "log10_of_the_hop's_rate_per_s": {"100 °C": {"r²SCAN": -0.7, "PBEsol": -2.3, "RPBE": -1.7, "spread": 1.6}, "400 °C": {"r²SCAN": 5.6, "PBEsol": 4.7, "RPBE": 5.0, "spread": 0.9}}, "in_r²SCAN": {"start's_distance_from_the_void_Å": 1.3, "at_the_start": {"neighbours": {"N": {"count": 3, "shortest_Å": 2.09, "mean_Å": 2.15}, "Ru": {"count": 2, "shortest_Å": 2.78, "mean_Å": 2.92}, "Ta": {"count": 7, "shortest_Å": 2.7, "mean_Å": 2.95}}, "charge_e": 0.68, "volume_Å³": 16.5, "moment_μB": 0.0, "atoms_near": "N 0.92 -1.53 1.08; N -1.31 -0.23 1.63; N 0.83 -0.16 -2.11; Ta 1.43 1.83 -1.39; Ta 0.69 0.02 2.66; Ta -1.32 0.15 -2.42; Ru 0.64 2.48 1.08; Ta -1.12 -2.33 1.40; Ta -1.31 2.62 -0.71; Ta -2.99 0.26 0.43; Ru 2.91 0.81 0.49; Ta 2.87 -1.91 0.21; N -0.77 -3.36 -0.35; N -0.37 2.09 -2.75"}, "host_atoms_displaced_over_1_Å_at_the_start": {}, "rise_in_the_cell's_pressure_on_insertion_GPa": -0.55, "estimated_change_at_a_relaxed_volume_eV": {"solution_energy": -0.01, "barrier": 0.0}, "at_the_top": {"neighbours": {"N": {"count": 5, "shortest_Å": 2.19, "mean_Å": 2.33}, "Ta": {"count": 7, "shortest_Å": 2.74, "mean_Å": 3.03}}, "charge_e": 0.9, "volume_Å³": 17.0, "moment_μB": 0.0, "atoms_near": "N 1.49 -0.84 1.37; N -0.67 0.37 2.07; N -0.79 -0.75 -1.98; N -0.15 -2.47 0.19; N 1.53 0.48 -1.95; Ta -0.55 -1.72 2.05; Ta -2.48 0.82 1.05; Ta -0.45 1.16 -2.68; Ta -0.69 3.02 -0.09; Ta 1.41 0.72 2.68; Ta 2.06 2.20 -0.94; N -3.07 0.11 -0.76; Ta -0.35 -2.82 -1.73; N 0.26 2.95 -1.89"}, "moving_most_across_the_top": "the guest", "at_the_end": {"neighbours": {"N": {"count": 4, "shortest_Å": 2.01, "mean_Å": 2.21}, "Ta": {"count": 8, "shortest_Å": 2.69, "mean_Å": 3.02}}, "charge_e": 0.83, "volume_Å³": 17.0, "moment_μB": 0.0}, "jump_Å": 1.97, "neighbours_left_behind": 6, "other_atoms_that_moved_over_1_Å": ["Ta 1.1", "Ru 1.1"], "band": [[0.0, 0.0], [0.1, 0.11], [0.2, 0.17], [0.7, 0.69], [1.1, 0.93], [1.3, 0.86], [1.5, 0.82], [1.8, 0.69], [2.0, 0.38], [2.0, 0.39]], "band's_warnings": ["neb_end_point"], "other_bands'_tops_eV": ["1.06 (unfinished)", "2.00 (unfinished)"], "proposed_paths_that_gave_no_band": 1, "moved_with_spin": false, "rise_in_the_cell's_pressure_from_start_to_top_GPa": 0.18}}, {"cell": 2, "solution_energy_eV": {"r²SCAN": 1.8, "PBEsol": 1.26, "RPBE": 1.73}, "barrier_eV": {"r²SCAN": 0.8, "PBEsol": 0.76, "RPBE": 0.82}, "top_over_the_element_eV": {"r²SCAN": 2.6, "PBEsol": 2.02, "RPBE": 2.55}, "end_over_start_eV": {"r²SCAN": 0.25, "PBEsol": 0.17, "RPBE": 0.25}, "log10_of_the_hop's_rate_per_s": {"100 °C": {"r²SCAN": 2.1, "PBEsol": 2.6, "RPBE": 1.9, "spread": 0.7}, "400 °C": {"r²SCAN": 7.1, "PBEsol": 7.5, "RPBE": 7.0, "spread": 0.5}}, "in_r²SCAN": {"start's_distance_from_the_void_Å": 0.4, "at_the_start": {"neighbours": {"N": {"count": 4, "shortest_Å": 1.99, "mean_Å": 2.07}, "Ru": {"count": 1, "shortest_Å": 2.91, "mean_Å": 2.91}, "Ta": {"count": 7, "shortest_Å": 2.71, "mean_Å": 2.91}}, "charge_e": 1.12, "volume_Å³": 13.8, "moment_μB": 0.0, "atoms_near": "N 1.61 0.79 -0.87; N 0.49 1.15 1.66; N -0.48 -1.36 -1.53; N -2.09 0.24 -0.08; Ta 0.65 -2.63 -0.13; Ta 0.88 -0.14 -2.60; Ta -1.65 1.64 1.47; Ta 1.05 2.60 0.18; Ta 1.83 -0.46 2.14; Ru 2.69 -0.94 -0.58; N -0.35 1.64 -2.62; N -1.76 -0.24 2.62; N -1.19 2.94 -0.28; Ta -2.48 -1.48 -1.40; N -0.17 -2.59 1.89; Ta -2.22 1.70 -1.70; N 2.53 -2.21 1.14"}, "host_atoms_displaced_over_1_Å_at_the_start": {}, "rise_in_the_cell's_pressure_on_insertion_GPa": 1.65, "estimated_change_at_a_relaxed_volume_eV": {"solution_energy": -0.06, "barrier": 0.03}, "at_the_top": {"neighbours": {"N": {"count": 6, "shortest_Å": 2.03, "mean_Å": 2.17}, "Ru": {"count": 1, "shortest_Å": 3.03, "mean_Å": 3.03}, "Ta": {"count": 9, "shortest_Å": 2.72, "mean_Å": 3.12}}, "charge_e": 1.72, "volume_Å³": 11.7, "moment_μB": 0.0, "atoms_near": "N 0.02 -1.75 1.03; N 0.76 1.49 1.27; N -1.93 0.62 -0.56; N -0.25 -1.03 -1.84; N 1.65 0.98 -1.15; N -1.46 0.14 1.96; Ta -1.45 2.08 0.98; Ta 0.92 -2.45 -0.74; Ta 2.16 -0.15 1.79; Ru 2.83 -0.65 -0.87; Ta 1.07 0.16 -2.95; Ta 1.33 2.85 -0.24; Ta -2.26 -1.17 -1.89; Ta -3.19 -0.50 1.00; N -0.85 3.20 -0.74; Ta -0.65 -1.43 3.02; N 2.90 -1.91 0.79; Ta -1.99 2.02 -2.18; N -0.06 1.96 -3.00"}, "moving_most_across_the_top": "the guest", "at_the_end": {"neighbours": {"N": {"count": 4, "shortest_Å": 2.07, "mean_Å": 2.12}, "Ru": {"count": 2, "shortest_Å": 2.9, "mean_Å": 3.11}, "Ta": {"count": 7, "shortest_Å": 2.62, "mean_Å": 2.9}}, "charge_e": 0.98, "volume_Å³": 13.8, "moment_μB": 0.0}, "jump_Å": 2.14, "neighbours_left_behind": 6, "other_atoms_that_moved_over_1_Å": [], "band": [[0.0, 0.0], [0.1, 0.13], [0.2, 0.12], [0.6, 0.78], [1.0, 0.46], [1.2, 0.19], [1.4, 0.35], [1.8, 0.48], [2.1, 0.23]], "band's_warnings": ["neb_end_point"], "other_bands'_tops_eV": ["0.79", "1.72 (unfinished)", "2.06 (unfinished)", "2.81 (unfinished)"], "moved_with_spin": false, "rise_in_the_cell's_pressure_from_start_to_top_GPa": -0.44}}, {"cell": 3, "solution_energy_eV": {"r²SCAN": 1.74, "PBEsol": 1.25, "RPBE": 1.76}, "barrier_eV": {"r²SCAN": 1.43, "PBEsol": 1.83, "RPBE": 1.21}, "top_over_the_element_eV": {"r²SCAN": 3.17, "PBEsol": 3.08, "RPBE": 2.97}, "end_over_start_eV": {"r²SCAN": 0.16, "PBEsol": 0.69, "RPBE": 0.03}, "log10_of_the_hop's_rate_per_s": {"100 °C": {"r²SCAN": -6.4, "PBEsol": -11.8, "RPBE": -3.5, "spread": 8.3}, "400 °C": {"r²SCAN": 2.4, "PBEsol": -0.5, "RPBE": 4.1, "spread": 4.6}}, "in_r²SCAN": {"start's_distance_from_the_void_Å": 0.4, "at_the_start": {"neighbours": {"N": {"count": 5, "shortest_Å": 1.99, "mean_Å": 2.12}, "Ru": {"count": 2, "shortest_Å": 3.15, "mean_Å": 3.28}, "Ta": {"count": 8, "shortest_Å": 2.63, "mean_Å": 2.99}}, "charge_e": 1.36, "volume_Å³": 12.6, "moment_μB": 0.0, "atoms_near": "N -0.30 0.18 1.96; N 0.33 -1.19 -1.63; N -2.08 0.46 -0.06; N 0.07 2.16 -0.11; N 2.15 0.02 0.76; Ta -1.81 -0.91 -1.67; Ta 2.02 1.77 -0.48; Ta -1.44 2.02 1.32; Ta 2.20 -1.70 -0.63; Ta 0.06 -1.93 2.32; N 1.46 1.26 -2.47; Ru -1.31 -2.86 0.20; Ta -2.66 -0.85 1.47; Ta 1.49 1.04 2.83; Ta -0.37 2.43 -2.30; Ru 0.09 -0.05 -3.40; N 1.72 -2.77 1.36"}, "host_atoms_displaced_over_1_Å_at_the_start": {}, "rise_in_the_cell's_pressure_on_insertion_GPa": 1.74, "estimated_change_at_a_relaxed_volume_eV": {"solution_energy": -0.06, "barrier": -0.16}, "at_the_top": {"neighbours": {"N": {"count": 3, "shortest_Å": 1.95, "mean_Å": 2.15}, "Ru": {"count": 4, "shortest_Å": 2.4, "mean_Å": 3.14}, "Ta": {"count": 9, "shortest_Å": 2.79, "mean_Å": 3.28}}, "charge_e": 1.08, "volume_Å³": 15.6, "moment_μB": 0.0, "atoms_near": "N -1.38 1.23 0.64; N 1.43 -0.52 -1.36; Ru -0.33 -2.26 0.76; N 0.68 0.78 2.22; Ta 0.19 0.17 -2.78; Ta -1.83 -0.13 2.16; Ta 2.89 -1.04 -0.03; Ta 0.98 -1.20 2.78; Ta -0.38 2.63 1.78; N 1.13 3.07 0.43; Ta 1.13 -2.53 -1.91; Ru -2.69 -0.57 -1.94; Ru -1.63 1.92 -2.26; Ru -2.97 -1.62 0.33; Ru -1.40 -2.76 -1.70"}, "moving_most_across_the_top": "the guest", "at_the_end": {"neighbours": {"N": {"count": 2, "shortest_Å": 1.9, "mean_Å": 1.98}, "Ru": {"count": 5, "shortest_Å": 2.5, "mean_Å": 2.73}, "Ta": {"count": 6, "shortest_Å": 2.6, "mean_Å": 3.21}}, "charge_e": 1.13, "volume_Å³": 13.6, "moment_μB": 0.0}, "jump_Å": 2.29, "neighbours_left_behind": 8, "other_atoms_that_moved_over_1_Å": ["Ta 2.1", "Ru 1.7", "Ta 1.2"], "band": [[0.0, 0.0], [0.1, 0.37], [0.1, 0.89], [0.1, 0.81], [0.1, 1.23], [0.3, 1.08], [0.9, 1.1], [0.8, 1.14], [0.9, 1.24], [1.4, 1.44], [2.3, 0.16]], "other_bands'_tops_eV": ["1.79", "1.79 (unfinished)", "2.17 (unfinished)"], "moved_with_spin": false, "rise_in_the_cell's_pressure_from_start_to_top_GPa": 1.61}}, {"cell": 3, "took_the_site_of_a_host_atom": "Ru", "solution_energy_eV": {"r²SCAN": 1.59, "PBEsol": 1.5, "RPBE": 1.56}, "barrier_eV": {"r²SCAN": 0.84, "PBEsol": 0.53, "RPBE": 0.79}, "top_over_the_element_eV": {"r²SCAN": 2.43, "PBEsol": 2.03, "RPBE": 2.35}, "end_over_start_eV": {"r²SCAN": 0.45, "PBEsol": -0.01, "RPBE": 0.39}, "log10_of_the_hop's_rate_per_s": {"100 °C": {"r²SCAN": 1.5, "PBEsol": 5.7, "RPBE": 2.2, "spread": 4.2}, "400 °C": {"r²SCAN": 6.8, "PBEsol": 9.1, "RPBE": 7.2, "spread": 2.3}}, "in_r²SCAN": {"start's_distance_from_the_void_Å": 3.4, "at_the_start": {"neighbours": {"Ru": {"count": 5, "shortest_Å": 2.41, "mean_Å": 2.57}, "Ta": {"count": 6, "shortest_Å": 2.7, "mean_Å": 3.11}}, "charge_e": 0.24, "volume_Å³": 16.8, "moment_μB": 0.0, "cell's_moment_μB": 0.6, "atoms_near": "Ru 1.44 -0.11 1.93; Ru -2.44 -0.07 -0.03; Ru 1.10 0.11 -2.24; Ta -0.88 -2.27 -1.17; Ru 1.99 -1.81 -0.34; Ru -1.26 0.47 2.43; Ta -1.41 0.92 -2.34; Ta 2.21 1.88 -0.32; Ta -1.33 2.72 0.80; N 0.77 3.08 0.66; Ta -0.17 -1.90 2.80; N -1.39 2.90 -1.34"}, "host_atoms_displaced_over_1_Å_at_the_start": {"Ru": 1}, "rise_in_the_cell's_pressure_on_insertion_GPa": 2.78, "estimated_change_at_a_relaxed_volume_eV": {"solution_energy": -0.15, "barrier": 0.06}, "at_the_top": {"neighbours": {"N": {"count": 1, "shortest_Å": 1.99, "mean_Å": 1.99}, "Ru": {"count": 3, "shortest_Å": 2.34, "mean_Å": 2.41}, "Ta": {"count": 7, "shortest_Å": 2.87, "mean_Å": 3.21}}, "charge_e": 0.69, "volume_Å³": 15.6, "moment_μB": 0.0, "atoms_near": "N -1.04 1.53 -0.72; Ru 1.67 -1.05 -1.26; Ru -1.81 -1.14 1.11; Ru 1.02 -1.28 1.85; N 1.06 1.83 1.87; Ta 2.65 0.91 0.65; Ta -2.06 0.01 -2.16; Ta 0.58 2.96 0.07; Ta -1.04 1.66 2.42; N -3.08 -0.44 -0.35; N 2.33 2.05 -1.04; Ta -0.47 -3.32 0.30; Ta 0.71 0.49 -3.40"}, "moving_most_across_the_top": "the guest", "at_the_end": {"neighbours": {"N": {"count": 2, "shortest_Å": 2.07, "mean_Å": 2.25}, "Ru": {"count": 3, "shortest_Å": 2.41, "mean_Å": 2.52}, "Ta": {"count": 9, "shortest_Å": 2.73, "mean_Å": 3.19}}, "charge_e": 0.57, "volume_Å³": 16.1, "moment_μB": 0.0}, "jump_Å": 1.96, "neighbours_left_behind": 4, "other_atoms_that_moved_over_1_Å": ["Ru 1.6", "Ta 1.6"], "band": [[0.0, 0.0], [0.4, 0.03], [0.6, 0.54], [0.8, 0.55], [0.9, 0.63], [1.3, 0.39], [1.4, 0.38], [1.5, 0.63], [1.6, 0.87], [1.7, 0.63], [2.0, 0.43]], "band's_warnings": ["neb_end_point"], "other_bands'_tops_eV": ["1.71", "1.49 (unfinished)", "1.54 (unfinished)", "2.13 (unfinished)", "2.16 (unfinished)", "2.20 (unfinished)"], "moved_with_spin": false, "rise_in_the_cell's_pressure_from_start_to_top_GPa": -0.59}}], "run_times": ["a search for paths on the learned potential PET-MAD-S 1.6 (109 atoms): 5,078 s on 16 vCPUs (AMD EPYC).", "r²SCAN relaxations and elastic bands in our DFT code, for a guest in a void, 12 runs (109 atoms): 1,106 to 8,525 s each on 16 vCPUs (AMD EPYC, AMD EPYC 9755, Intel Xeon).", "searches for saddles and their ends with a learned potential, and not DFT, 8 runs (109 atoms): 79 to 170 s each on one shared H100.", "a search for paths on the learned potential PET-MAD-S 1.6, 3 runs (109 atoms): 1,313 to 2,708 s each on 4 vCPUs (AMD EPYC).", "r²SCAN relaxations and elastic bands in our DFT code, for a guest in a void, 6 runs (109 atoms): 47 to 114 s each on one H100.", "searches for lower electronic states, and single points in r²SCAN, PBEsol and RPBE, in our DFT code, 4 runs (108 to 109 atoms): 48 to 154 s each on one H100.", "searches for lower electronic states, and single points in r²SCAN, PBEsol and RPBE, in our DFT code, 3 runs (109 atoms): 3,907 to 6,726 s each on 16 vCPUs (AMD EPYC, Intel Xeon).", "r²SCAN relaxation of an element's crystal in our DFT code (1 atoms): 9 s on 8 vCPUs (AMD EPYC).", "PBEsol relaxation of an element's crystal in our DFT code (1 atoms): 7 s on 8 vCPUs (AMD EPYC).", "RPBE relaxation of an element's crystal in our DFT code (1 atoms): 8 s on 8 vCPUs (AMD EPYC).", "searches for lower electronic states, and single points in r²SCAN, PBEsol and RPBE, in our DFT code, 2 runs (108 atoms): 45 to 55 s each on one H200."]}